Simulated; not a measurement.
{"material": "amorphous SiO₂/largely crystalline HfO₂ with an oxide layer of 75% Sc and 25% V", "family": "dipole layers between amorphous silica and largely crystalline hafnia", "design": {"dopant": "V", "codopant": "Sc", "share": 75}, "added_cations_1e14_per_cm2": {"Sc": 5.44, "V": 1.81}, "method": "Learned potentials made this structure. NEP89 quenched the two films, and PET-MAD relaxed them, and then, with every mass set to 25 u, melted the middle of the stack at 5000 K, held it at 3200 K for 4.5 ps, cooled it to 1400 K in 9 ps and then to 100 K, and relaxed it. r²SCAN at 500 eV (PAW, Γ point, dipole correction) then relaxed it for up to 12 steps, towards 0.12 eV/Å. Atoms tagged 0 stayed where the potentials put them, and those tagged 2 moved as one body. The undoped stacks' and crystalline oxides' values were calculated beforehand in the DFT code, with the same PAW files. A threshold shift is the vacuum step of a blank, which is the same stack with a layer of HfO₂, less this stack's.", "check_against_measurements": "This method missed its check: for six elements, differences between mean shifts were 0.32 V off, where 0.25 was allowed and predicting no change gives 0.44. That supports a large change's direction, and not its size. The other quantities are unchecked. Measured with Sc alone, in other stacks: −0.05 V for a whole film of its oxide, with fixed charge taken out (Adachi et al., ECS Transactions 11(4), 157, 2007). No measured shift was compared for V.", "limits": "There is no silicon channel, gate metal or fixed charge, and the layer was put at the interface by hand. The potentials have no explicit long-range electrostatics. PET-MAD's energies favour large dipoles more than r²SCAN's do, so it probably exaggerates differences between layers. The slab's free faces can set its gap. The melt's height is fixed by an assumed volume for each oxide, which the added thickness mostly repeats.", "note": "This is one small glass. Its step scatters from glass to glass by 0.6 to 1.2 V, depending on the layer, so only the mean of many is a prediction. A state's shares are as the DFT code divides it among the atoms, and another division would give other shares.", "zero_of_the_shifts": "The blank only adds HfO₂ to HfO₂, which should shift nothing, yet its vacuum step lies 0.26 ± 0.05 V from that of the stack with no layer, for an unknown cause. So the zero of these shifts is unsure by about that much, and those from the blank were mostly more negative than the measured ones. This layer's mean shift is negative from the blank and positive from the stack with no layer, so the calculation doesn't show which way it moves a threshold.", "threshold_shift_of_all_cells_V": {"mean": -0.195, "standard_error": 0.083, "cells": 126, "mean_from_the_stack_with_no_layer": 0.074}, "r2SCAN": {"vacuum_step_hafnia_less_silica_eV": -1.647, "slab_gap_eV": 2.774, "highest_filled_state_shares": {"O": 0.93, "Si": 0.0, "Hf": 0.04, "Sc": 0.02, "V": 0.0}, "lowest_empty_state_shares": {"O": 0.29, "Si": 0.0, "Hf": 0.01, "Sc": 0.02, "V": 0.68}, "threshold_shift_V": 0.029, "largest_force_left_eV_per_angstrom": 0.096, "dopants": {"Sc": {"effective_coordination_number": 4.21, "oxygen_bond_angstrom": 2.042, "share_of_its_oxygens_on_Si": 0.41, "share_of_its_oxygens_on_Hf": 0.41}, "V": {"effective_coordination_number": 3.93, "oxygen_bond_angstrom": 1.706, "share_of_its_oxygens_on_Si": 0.12, "share_of_its_oxygens_on_Hf": 0.25}}, "Si_O_Si_bridges": 43, "oxygens_on_one_Si": 10, "O_O_bonds": 0}, "structure_from_the_learned_potentials": {"cell_angstrom": [10.5, 10.5, 29.0], "elements": "O O O O Si O Si O O O O O Si O O Si Si Si O Si Si O O O Si O Si O O Si O O O Si O O O O O Si Si O O Si O O O O O Si Si O O O O O O Si Si O Si O O O Si Si O O Si O O Si O O Hf Hf O O O O O O O O O Hf Hf O Hf O Hf Hf Hf Hf O O Hf O Hf O O O O O O O O Hf Hf O Hf Hf Hf O O O Hf O O O O O O Hf O Hf O O O O O O Hf Hf O O O Hf O O O O Hf Hf Sc O O O Sc V O O O Sc O O O O V O O O Sc Sc Sc O", "tags": "1011000011011110101110010000111011011111000100010111010000001110010100101121121211222112121112222122121112122222112222212112111112122121111222121111111111111111111111", "positions_angstrom": [[4.207, 7.978, 10.327], [8.443, 6.073, 7.758], [6.33, 5.024, 12.191], [5.191, 10.067, 11.772], [9.724, 2.888, 8.239], [2.887, 0.908, 7.944], [4.263, 3.494, 6.911], [10.034, 6.24, 5.748], [0.763, 9.428, 10.005], [0.224, 1.95, 12.445], [4.219, 4.968, 6.245], [10.33, 6.522, 10.047], [3.551, 1.77, 9.184], [4.22, 6.135, 13.808], [9.942, 4.114, 13.921], [7.697, 0.242, 5.769], [10.227, 3.52, 12.433], [8.454, 5.959, 6.125], [7.165, 1.297, 11.228], [1.037, 6.062, 11.056], [5.691, 6.149, 13.196], [3.634, 6.554, 8.106], [2.22, 6.694, 5.942], [8.765, 3.418, 11.714], [1.938, 1.7, 6.857], [7.77, 4.581, 5.534], [6.352, 8.117, 6.028], [4.83, 7.526, 5.884], [5.17, 5.58, 9.939], [5.98, 0.366, 10.615], [6.856, 3.532, 9.99], [3.028, 2.708, 6.155], [8.904, 8.765, 8.888], [9.171, 5.738, 9.188], [8.655, 2.882, 7.052], [9.112, 2.013, 9.509], [5.828, 7.578, 12.386], [9.275, 8.82, 16.19], [2.508, 1.677, 10.406], [7.986, 2.538, 10.606], [7.491, 9.409, 8.412], [9.236, 10.458, 5.325], [0.541, 7.594, 7.843], [1.767, 8.42, 13.03], [6.641, 9.567, 5.296], [3.904, 3.24, 8.504], [10.012, 4.357, 8.874], [6.697, 9.741, 9.74], [6.643, 8.289, 7.611], [3.867, 6.518, 9.688], [6.541, 5.027, 10.566], [3.338, 8.597, 12.713], [7.672, 0.173, 7.403], [1.106, 7.198, 12.216], [0.144, 10.117, 7.61], [0.609, 8.67, 5.442], [5.844, 3.1, 6.74], [0.024, 8.908, 8.691], [0.727, 7.261, 6.242], [7.322, 1.73, 5.217], [2.196, 8.873, 15.898], [0.672, 4.589, 11.663], [2.498, 5.953, 10.358], [1.306, 0.767, 5.685], [0.179, 10.134, 5.98], [4.656, 8.533, 11.793], [0.671, 2.4, 7.658], [7.898, 5.831, 10.204], [3.73, 6.478, 6.509], [7.495, 7.1, 5.482], [4.981, 1.186, 9.667], [7.357, 3.101, 6.123], [10.168, 5.273, 20.119], [2.64, 10.368, 18.847], [7.419, 7.068, 23.355], [0.758, 3.484, 19.659], [9.98, 0.188, 18.192], [8.567, 1.818, 23.783], [7.485, 5.301, 19.83], [8.893, 3.569, 21.97], [7.452, 1.748, 19.44], [0.029, 8.815, 20.001], [3.316, 5.314, 23.781], [0.919, 3.565, 21.777], [0.88, 8.817, 23.736], [0.831, 0.25, 19.65], [8.482, 1.756, 17.532], [8.568, 8.816, 23.783], [6.361, 3.555, 19.552], [6.168, 3.57, 21.77], [3.733, 8.735, 18.294], [3.738, 1.685, 18.556], [0.974, 6.897, 19.63], [7.419, 3.568, 23.357], [3.322, 8.821, 23.78], [6.126, 8.819, 23.724], [4.758, 8.82, 22.25], [2.19, 2.083, 19.771], [10.01, 8.818, 22.261], [3.322, 1.818, 23.779], [8.836, 7.435, 13.898], [3.638, 3.568, 21.962], [8.963, 10.238, 13.88], [5.088, 7.097, 17.942], [2.905, 7.25, 19.355], [3.643, 7.068, 21.97], [4.152, 1.357, 16.043], [4.758, 1.82, 22.25], [7.422, 0.066, 23.356], [0.878, 1.819, 23.738], [10.01, 1.819, 22.262], [2.172, 3.566, 23.36], [6.456, 10.472, 19.624], [7.139, 1.656, 16.119], [8.891, 7.071, 21.965], [6.122, 5.319, 23.727], [2.172, 7.068, 23.361], [6.169, 7.066, 21.768], [0.921, 7.071, 21.776], [5.018, 5.389, 20.092], [3.642, 0.071, 21.963], [1.917, 5.004, 18.996], [9.857, 1.87, 15.809], [2.177, 0.067, 23.362], [10.177, 6.978, 18.174], [6.426, 7.077, 19.6], [7.553, 3.702, 17.894], [10.17, 1.829, 20.213], [5.005, 1.718, 20.127], [0.874, 5.322, 23.728], [5.026, 0.029, 18.082], [8.564, 5.321, 23.78], [4.756, 5.317, 22.252], [3.768, 5.437, 18.419], [6.126, 1.821, 23.724], [5.036, 8.808, 20.043], [10.108, 3.476, 17.984], [8.831, 5.33, 18.238], [9.307, 5.167, 16.201], [8.895, 0.068, 21.97], [0.92, 0.067, 21.781], [6.17, 0.067, 21.77], [9.033, 8.765, 18.248], [10.006, 5.321, 22.256], [6.064, 0.126, 16.249], [6.736, 9.055, 15.13], [2.041, 2.384, 17.215], [7.662, 8.802, 19.869], [0.172, 3.604, 15.922], [8.409, 8.866, 14.744], [6.564, 6.018, 14.595], [7.718, 7.067, 17.986], [7.512, 10.24, 17.767], [0.078, 0.773, 14.193], [3.856, 8.749, 16.069], [1.635, 8.066, 14.623], [1.124, 9.919, 12.807], [3.516, 5.566, 16.492], [2.501, 1.581, 15.81], [4.651, 3.529, 18.315], [1.797, 2.516, 14.617], [1.725, 10.462, 15.562], [4.723, 6.75, 15.648], [8.546, 5.591, 14.488], [1.091, 0.544, 11.077], [1.79, 8.438, 17.368]]}, "structure_after_r2SCAN": {"cell_angstrom": [10.5, 10.5, 29.0], "elements": "O O O O Si O Si O O O O O Si O O Si Si Si O Si Si O O O Si O Si O O Si O O O Si O O O O O Si Si O O Si O O O O O Si Si O O O O O O Si Si O Si O O O Si Si O O Si O O Si O O Hf Hf O O O O O O O O O Hf Hf O Hf O Hf Hf Hf Hf O O Hf O Hf O O O O O O O O Hf Hf O Hf Hf Hf O O O Hf O O O O O O Hf O Hf O O O O O O Hf Hf O O O Hf O O O O Hf Hf Sc O O O Sc V O O O Sc O O O O V O O O Sc Sc Sc O", "tags": "1011000011011110101110010000111011011111000100010111010000001110010100101121121211222112121112222122121112122222112222212112111112122121111222121111111111111111111111", "positions_angstrom": [[4.207, 7.927, 10.341], [8.443, 6.073, 7.758], [6.321, 4.947, 12.157], [5.196, 10.009, 11.769], [9.724, 2.888, 8.239], [2.887, 0.908, 7.944], [4.263, 3.494, 6.911], [10.034, 6.24, 5.748], [0.782, 9.409, 9.999], [0.24, 1.878, 12.423], [4.219, 4.968, 6.245], [10.327, 6.497, 10.06], [3.549, 1.771, 9.182], [4.22, 6.016, 13.776], [9.972, 3.982, 13.924], [7.697, 0.242, 5.769], [10.247, 3.444, 12.417], [8.454, 5.959, 6.125], [7.152, 1.276, 11.227], [1.042, 6.01, 11.043], [5.697, 6.059, 13.177], [3.634, 6.554, 8.106], [2.22, 6.694, 5.942], [8.771, 3.365, 11.72], [1.938, 1.7, 6.857], [7.77, 4.581, 5.534], [6.352, 8.117, 6.028], [4.83, 7.526, 5.884], [5.166, 5.535, 9.91], [5.967, 0.339, 10.618], [6.873, 3.5, 9.959], [3.028, 2.708, 6.155], [8.905, 8.765, 8.891], [9.167, 5.731, 9.188], [8.655, 2.882, 7.052], [9.115, 1.999, 9.5], [5.848, 7.501, 12.391], [9.332, 8.602, 16.184], [2.509, 1.682, 10.404], [7.987, 2.506, 10.596], [7.491, 9.409, 8.412], [9.236, 10.458, 5.325], [0.541, 7.594, 7.843], [1.809, 8.347, 13.023], [6.641, 9.567, 5.296], [3.904, 3.24, 8.504], [10.012, 4.357, 8.874], [6.691, 9.729, 9.736], [6.643, 8.289, 7.611], [3.862, 6.476, 9.683], [6.537, 4.987, 10.535], [3.387, 8.505, 12.748], [7.672, 0.173, 7.403], [1.134, 7.153, 12.19], [0.144, 10.117, 7.61], [0.609, 8.67, 5.442], [5.844, 3.1, 6.74], [0.024, 8.908, 8.691], [0.727, 7.261, 6.242], [7.322, 1.73, 5.217], [2.225, 8.735, 15.889], [0.671, 4.538, 11.656], [2.498, 5.89, 10.339], [1.306, 0.767, 5.685], [0.179, 10.134, 5.98], [4.683, 8.466, 11.801], [0.671, 2.4, 7.658], [7.888, 5.809, 10.196], [3.73, 6.478, 6.509], [7.495, 7.1, 5.482], [4.964, 1.166, 9.683], [7.357, 3.101, 6.123], [10.196, 5.019, 20.105], [2.717, 10.12, 18.915], [7.456, 6.804, 23.345], [0.789, 3.232, 19.652], [10.045, -0.055, 18.172], [8.604, 1.555, 23.773], [7.515, 5.059, 19.831], [8.93, 3.306, 21.96], [7.488, 1.501, 19.45], [0.069, 8.559, 19.984], [3.353, 5.051, 23.77], [0.956, 3.302, 21.767], [0.917, 8.554, 23.725], [0.877, -0.002, 19.642], [8.55, 1.522, 17.539], [8.605, 8.553, 23.773], [6.395, 3.307, 19.552], [6.204, 3.307, 21.76], [3.769, 8.506, 18.279], [3.778, 1.436, 18.552], [1.012, 6.637, 19.621], [7.456, 3.304, 23.346], [3.359, 8.558, 23.769], [6.163, 8.556, 23.714], [4.795, 8.557, 22.24], [2.216, 1.835, 19.747], [10.047, 8.555, 22.251], [3.358, 1.555, 23.769], [8.865, 7.228, 13.883], [3.675, 3.304, 21.952], [9.075, 10.049, 13.882], [5.128, 6.852, 17.927], [2.928, 7.01, 19.308], [3.68, 6.805, 21.96], [4.239, 1.171, 16.013], [4.795, 1.556, 22.239], [7.459, -0.197, 23.346], [0.914, 1.556, 23.728], [10.047, 1.556, 22.252], [2.209, 3.303, 23.35], [6.5, 10.225, 19.61], [7.21, 1.433, 16.141], [8.928, 6.808, 21.955], [6.158, 5.055, 23.717], [2.209, 6.804, 23.35], [6.206, 6.803, 21.758], [0.958, 6.807, 21.766], [5.047, 5.143, 20.086], [3.678, -0.193, 21.953], [1.971, 4.748, 19.03], [9.912, 1.694, 15.8], [2.213, -0.196, 23.351], [10.238, 6.721, 18.148], [6.461, 6.838, 19.592], [7.606, 3.448, 17.917], [10.201, 1.577, 20.194], [5.041, 1.462, 20.12], [0.911, 5.059, 23.718], [5.069, -0.212, 18.067], [8.601, 5.057, 23.769], [4.792, 5.054, 22.242], [3.803, 5.19, 18.411], [6.163, 1.557, 23.713], [5.067, 8.557, 20.03], [10.173, 3.263, 17.958], [8.864, 5.089, 18.245], [9.29, 4.938, 16.2], [8.931, -0.196, 21.96], [0.957, -0.196, 21.77], [6.206, -0.196, 21.76], [9.086, 8.518, 18.236], [10.043, 5.058, 22.245], [6.118, -0.087, 16.238], [6.825, 8.885, 15.094], [2.13, 2.18, 17.211], [7.706, 8.556, 19.866], [0.21, 3.446, 15.904], [8.49, 8.678, 14.722], [6.556, 5.884, 14.582], [7.763, 6.827, 17.993], [7.563, 9.999, 17.772], [0.141, 0.671, 14.176], [3.88, 8.542, 16.058], [1.64, 7.962, 14.605], [1.209, 9.859, 12.792], [3.511, 5.33, 16.492], [2.596, 1.448, 15.77], [4.698, 3.284, 18.317], [1.836, 2.39, 14.602], [1.799, 10.336, 15.556], [4.708, 6.532, 15.64], [8.529, 5.398, 14.497], [1.133, 0.501, 11.076], [1.802, 8.308, 17.357]]}, "run_times": ["melt and quench of 2 cells with the learned potential PET-MAD, 64 runs (166 atoms): 2,687 to 6,491 s each on 4 vCPUs (AMD EPYC, Intel Xeon).", "r²SCAN relaxation, 128 runs (166 atoms): 112 to 1,077 s each on 16 vCPUs (AMD EPYC, Intel Xeon).", "HSE06 single point, 4 runs (166 atoms): 555 to 1,062 s each on 16 vCPUs (AMD EPYC, Intel Xeon)."]}